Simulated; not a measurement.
{"title": "Electromigration barriers: the Al adatom on Cu2Al3(0001)", "crystal": {"formula": "Cu2Al3", "structure": "D513", "space group": "P-3m1 (164)", "r²SCAN conventional cell's edges in Å, and its angles": [4.102, 4.102, 4.992, 90.0, 90.0, 120.0]}, "face": "An ideal cut, bare and relaxed, with no search for a reconstruction or segregation. It has Al outermost. Of this plane's 5 ideal cuts it's the lowest in r²SCAN, at the exact composition. Those cuts are all between whole layers. A face with only part of its top layer wasn't among them, and can be lower.", "method": "Plane-wave PAW DFT, in a periodic slab of 90 atoms, 9.0 Å thick, with its lowest layers held, about 15 Å of vacuum and a dipole correction, at the perfect crystal's lattice at 0 K, with no spin–orbit coupling or zero-point energy. The learned potential PET-MAD proposed the starting structures, and gives none of the values. Structures and vibrations are r²SCAN's, without spin, with 0.25 eV of Gaussian smearing and k-points about 0.26 Å⁻¹ apart. Energies are single points on an interpolated mesh that is twice as fine, extrapolated from 0.15 eV of smearing to none, each with a search for lower electronic and magnetic states at 0.29 Å⁻¹. PBEsol and RPBE take those structures, scaled to their own volumes of the crystal. The smooth cutoff's middle is 450 eV in r²SCAN and 360 eV in the others.", "lab_check": "This method missed its lab check. The main method differed from 11 measured barriers of a metal's own adatom, on faces of Al, Cu, Ir, Rh and W, by 22% on average (9 too high), and gave no value for 1 more. Our limit for passing is 20%. Vacancies, formation energies and compounds' faces are unchecked.", "our_tests": "In r²SCAN, on pure metals, larger slabs moved 47 defects' easiest barriers on average by 5% of their mean size (0.29 eV at most, and 8 by over 10%), their formation energies by 10% (0.22 eV, and 22), and 39 activation energies by 4% (0.28 eV, and 7). Denser k-points moved barriers and activation energies by under 1% on average, and δD's prefactor by up to twofold. Compounds' faces weren't tested so. A search can miss a lower form or route. ", "about": "As this defect travels it carries 1 Al atom with it. A migration barrier is the highest saddle of the lowest route found on which the defect advances without end, over the lowest form that has the same atoms, which needn't lie on that route. How much it carries depends on its number too, so the activation energy adds its formation energy, with atoms taken from or given to the bulk. That is an effective energy at 300 °C, with the chemical potentials that the bulk's single defects set at the exact composition. δD is its number per area in equilibrium, with its vibrations' entropy, times its diffusion coefficient and an atom's volume, on a terrace with no steps or thermal expansion. Neither δD nor the activation energy is given where it forms for under 0.15 eV in this slab, since a face with so cheap a defect wouldn't stay as it was cut. Rates are from classical harmonic transition-state theory, with the forms in equilibrium with each other, and are poor for barriers under about 0.15 eV. All methods use r²SCAN's vibrations of all the free atoms, in which any mode under 0.8 THz counts as that, but for a saddle's unstable one. Diffusion is that of a walk on the listed hops. A hop with no prefactor of its own takes that of r²SCAN's limiting one, and a form with no vibrations of its own takes the entropy of r²SCAN's lowest. The walk's count of parallel paths can be threefold off. The temperatures stand for a working chip, an accelerated test and the hottest step in making its wiring, at zero pressure. The current's force isn't calculated here. Lengths are in Å, volumes in Å³, charges in e and moments in μB. Directions have three indices. Bader charges are rough, and are left out where the program found their basins unstable.", "search": {"about": "The potential tried the extra atom's hops, alone and in exchange with a neighbour. The defect could have at most two further misplaced atoms or empty sites, within about 5 Å, and no deeper than 1.6 Å. That width left out its displaced neighbours. A second search, from another seed, went on from the first. It sought no saddle over 7 eV. r²SCAN screened the likely hops by single points, and refined the lowest routes by climbing-image elastic bands.", "on the potential": {"forms": 2, "elastic bands": 8}, "in r²SCAN": {"single points": 5, "relaxations": 1, "elastic bands": 2}}, "effective formation energy of its lowest form, eV": {"r²SCAN": -0.05, "PBEsol": 0.0, "RPBE": -0.05, "spread": "0.05 eV"}, "supercell": [[6.1526, -10.6565, 0.0], [6.1526, 10.6565, 0.0], [0.0, 0.0, 24.0]], "top layers of the clean face, in r²SCAN": {"Al": {"mean Bader charge": 1.38}, "Cu": {"mean Bader charge": -2.88}}, "forms, with energies over each method's lowest": [{"form": 1, "energy, eV": {"r²SCAN": 0.0, "PBEsol": 0.0, "RPBE": 0.0}, "in r²SCAN": {"parts": [{"part": "Al adatom", "height over the top": 0.96, "straight beneath": "Al, 2.6 down", "neighbours": {"Al": "4 at 2.64", "Cu": "3 at 2.78"}, "Bader charge": 0.43}], "structure": {"elements, in order": "Al18Cu18Al37Cu18", "positions": [[2.0509, 1.1841, 7.4512], [4.1017, 2.3681, 8.9464], [4.1017, 4.7362, 7.4512], [6.1526, 5.9203, 8.9464], [6.1526, 8.2884, 7.4512], [2.0509, -1.1841, 8.9464], [4.1017, -2.3681, 7.4512], [6.1526, -1.1841, 8.9464], [6.1526, 1.1841, 7.4512], [8.2034, 2.3681, 8.9464], [8.2034, 4.7362, 7.4512], [4.1017, -4.7362, 8.9464], [6.1526, -5.9203, 7.4512], [8.2034, -4.7362, 8.9464], [8.2034, -2.3681, 7.4512], [10.2543, -1.1841, 8.9464], [10.2543, 1.1841, 7.4512], [6.1526, -8.2884, 8.9464], [4.1017, 2.3681, 6.5], [2.0509, 1.1841, 9.8976], [6.1526, 5.9203, 6.5], [4.1017, 4.7362, 9.8976], [2.0509, -1.1841, 6.5], [6.1526, 8.2884, 9.8976], [6.1526, -1.1841, 6.5], [4.1017, -2.3681, 9.8976], [8.2034, 2.3681, 6.5], [6.1526, 1.1841, 9.8976], [4.1017, -4.7362, 6.5], [8.2034, 4.7362, 9.8976], [8.2034, -4.7362, 6.5], [6.1526, -5.9203, 9.8976], [10.2543, -1.1841, 6.5], [8.2034, -2.3681, 9.8976], [6.1526, -8.2884, 6.5], [10.2543, 1.1841, 9.8976], [-0.003, -0.0019, 10.7081], [2.0233, 1.1679, 12.4744], [4.1014, 2.3679, 13.8398], [-0.0155, -0.0091, 15.5219], [2.0397, 3.5586, 10.7038], [4.102, 4.7678, 12.4746], [6.157, 5.9208, 14.0958], [1.9544, 3.608, 15.5625], [4.1018, 7.1078, 10.7081], [6.1467, 8.2919, 12.4897], [2.0528, -1.1882, 14.0958], [4.1019, 7.1224, 15.5224], [2.0465, -3.5498, 10.7237], [4.102, -2.3739, 12.4828], [6.151, -1.1877, 14.096], [2.0493, -3.5514, 15.5479], [4.1018, -0.0129, 10.704], [6.18, 1.1683, 12.4747], [8.2062, 2.3713, 14.096], [4.1021, -0.1123, 15.5627], [6.1637, 3.5585, 10.7039], [8.2083, 4.7387, 12.4829], [4.1024, -4.7363, 14.0737], [6.2506, 3.6086, 15.5623], [4.1016, -7.1096, 10.7235], [6.1478, -5.9175, 12.4826], [8.1995, -4.736, 14.0957], [4.102, -7.1066, 15.5477], [6.1571, -3.5495, 10.7235], [8.2095, -2.3646, 12.4897], [10.2543, -1.1842, 14.0728], [6.1548, -3.5511, 15.5481], [8.2065, -0.0018, 10.7082], [10.2544, 1.177, 12.4896], [6.1503, -8.285, 14.0955], [8.2194, -0.0092, 15.5228], [4.1043, 2.368, 16.4801], [4.1013, 2.368, 11.4332], [2.1011, 1.2127, 14.9334], [6.1492, 5.9197, 11.5118], [4.1022, 4.6785, 14.9335], [2.0496, -1.181, 11.5116], [6.1552, 8.2869, 14.9067], [6.154, -1.1807, 11.5119], [4.1019, -2.3981, 14.9], [8.2013, 2.3652, 11.5119], [6.1032, 1.2129, 14.9337], [4.102, -4.7364, 11.4932], [8.2299, 4.7513, 14.9], [8.2071, -4.7368, 11.5118], [6.1272, -5.9056, 14.8998], [10.2543, -1.1842, 11.5001], [8.2012, -2.3696, 14.9066], [6.1548, -8.2913, 11.5116], [10.2546, 1.1868, 14.9065]]}}}], "hops, with energies likewise": [{"hop": 1, "from form": 1, "to form": 1, "moves": ["Al goes 2.49 Å, from Al's site to off the sites", "Al goes 2.49 Å, from off the sites to Al's site"], "saddle, eV": {"r²SCAN": 0.99, "PBEsol": 0.88, "RPBE": 0.78}, "r²SCAN Vineyard prefactor from form 1, THz": 58.0}], "directions": {"in any direction": {"the hops in one period of r²SCAN's route, each in some orientation and sense": [1], "limiting hop": {"r²SCAN": 1, "PBEsol": 1, "RPBE": 1}, "migration barrier, eV": {"r²SCAN": 0.99, "PBEsol": 0.88, "RPBE": 0.78, "spread": "0.21 eV, or 24% of their mean size"}, "rates": {"r²SCAN unstable mode, i THz": 1.4, "r²SCAN Vineyard prefactor from form 1, in the fixed cell, THz": 58.0, "log10 of the passages over one such saddle each way, per second, over the number of defects in the lowest form": {"100 °C": {"r²SCAN": 0.3, "PBEsol": 1.9, "RPBE": 3.2, "spread": 2.9}, "300 °C": {"r²SCAN": 5.0, "PBEsol": 6.0, "RPBE": 6.9, "spread": 1.9}, "400 °C": {"r²SCAN": 6.3, "PBEsol": 7.2, "RPBE": 7.9, "spread": 1.6}}}, "log10 of the defect's own diffusion coefficient at 300 °C, in cm²/s": {"r²SCAN": -9.6, "PBEsol": -8.6, "RPBE": -7.7}, "limiting saddle, in r²SCAN": {"moving atoms": [{"element": "Al", "off the straight line": 0.16, "neighbours": {"Cu": "1 at 2.50, 1 at 2.52", "Al": "1 at 2.61, 2 at 2.90, 1 at 2.98"}, "Bader charge": 0.71}, {"element": "Al", "off the straight line": 0.11, "neighbours": {"Cu": "1 at 2.55, 1 at 2.57", "Al": "1 at 2.60, 1 at 2.79, 1 at 2.80, 1 at 2.98"}, "Bader charge": 0.61}], "structure": {"elements, in order": "Al18Cu18Al37Cu18", "positions": [[2.0509, 1.1841, 7.4512], [4.1017, 2.3681, 8.9464], [4.1017, 4.7362, 7.4512], [6.1526, 5.9203, 8.9464], [6.1526, 8.2884, 7.4512], [2.0509, -1.1841, 8.9464], [4.1017, -2.3681, 7.4512], [6.1526, -1.1841, 8.9464], [6.1526, 1.1841, 7.4512], [8.2034, 2.3681, 8.9464], [8.2034, 4.7362, 7.4512], [4.1017, -4.7362, 8.9464], [6.1526, -5.9203, 7.4512], [8.2034, -4.7362, 8.9464], [8.2034, -2.3681, 7.4512], [10.2543, -1.1841, 8.9464], [10.2543, 1.1841, 7.4512], [6.1526, -8.2884, 8.9464], [4.1017, 2.3681, 6.5], [2.0509, 1.1841, 9.8976], [6.1526, 5.9203, 6.5], [4.1017, 4.7362, 9.8976], [2.0509, -1.1841, 6.5], [6.1526, 8.2884, 9.8976], [6.1526, -1.1841, 6.5], [4.1017, -2.3681, 9.8976], [8.2034, 2.3681, 6.5], [6.1526, 1.1841, 9.8976], [4.1017, -4.7362, 6.5], [8.2034, 4.7362, 9.8976], [8.2034, -4.7362, 6.5], [6.1526, -5.9203, 9.8976], [10.2543, -1.1841, 6.5], [8.2034, -2.3681, 9.8976], [6.1526, -8.2884, 6.5], [10.2543, 1.1841, 9.8976], [-0.0026, 0.0016, 10.7048], [2.0196, 1.1661, 12.4648], [4.0989, 2.3474, 13.8421], [-0.0095, 0.0048, 15.4884], [2.0353, 3.5567, 10.704], [4.0885, 4.747, 12.4522], [6.1687, 5.9384, 13.8561], [2.0615, 3.5336, 15.5824], [4.0905, 7.1157, 10.7035], [6.1519, 8.3255, 12.4631], [2.0655, -1.1916, 14.1039], [4.1522, 7.0833, 15.576], [2.0622, -3.5473, 10.7128], [4.1052, -2.3714, 12.5079], [6.1447, -1.2022, 14.1252], [2.027, -3.5482, 15.5802], [4.1047, -0.0129, 10.7118], [6.1873, 1.1685, 12.4862], [8.1298, 2.4095, 14.1546], [4.0891, -0.0115, 15.5862], [6.1634, 3.547, 10.6886], [8.2324, 4.716, 12.4818], [4.1101, -4.7218, 14.1214], [6.1741, 5.1518, 16.3463], [4.1025, -7.1054, 10.7235], [6.1548, -5.9154, 12.5036], [8.225, -4.749, 14.1261], [4.1021, -7.1079, 15.5047], [6.1549, -3.5528, 10.7279], [8.2026, -2.3734, 12.5067], [10.2503, -1.2, 14.099], [6.1653, -3.5605, 15.5699], [8.2036, -0.0002, 10.7232], [10.2285, 1.1977, 12.5102], [6.1644, -8.2793, 14.0981], [8.2029, 0.0005, 15.5072], [4.5777, 2.6323, 16.3801], [4.1057, 2.366, 11.4264], [2.0714, 1.1868, 14.8912], [6.1564, 5.9185, 11.4306], [4.1608, 4.6899, 14.9011], [2.0551, -1.1848, 11.5092], [6.16, 8.2807, 14.8805], [6.1548, -1.1876, 11.5271], [4.0998, -2.3746, 14.9484], [8.201, 2.3694, 11.5139], [6.0985, 1.1908, 14.9196], [4.1056, -4.736, 11.5221], [8.1817, 4.7716, 14.9101], [8.2046, -4.7368, 11.5209], [6.1693, -5.9241, 14.9281], [10.2478, -1.1786, 11.5115], [8.2213, -2.387, 14.9334], [6.1462, -8.2865, 11.5126], [10.2479, 1.1864, 14.9135]]}}}}, "for reference, copper's adatom on (111), calculated alike": {"migration barrier, eV": {"r²SCAN": 0.05, "PBEsol": 0.05, "RPBE": 0.05}, "activation energy, with its formation, eV": {"r²SCAN": 0.94, "PBEsol": 0.99, "RPBE": 0.75}}, "doubts": ["Some of these results are doubtful; see the notes after them."], "notes_on_the_results": {"doubts": ["We chose this cut among ideal ones. ", "In r²SCAN the Al adatom on (0001) forms for under 0.15 eV, so in equilibrium this face wouldn't stay as it was cut.", "In r²SCAN the Cu adatom on (0001) forms for under 0.15 eV, so in equilibrium this face wouldn't stay as it was cut."]}, "run_times": ["r²SCAN relaxation of the crystal, and its stresses in each functional, in the DFT code (5 atoms): 95 s on 16 vCPUs (AMD EPYC).", "r²SCAN relaxation of the clean face in the DFT code (10 atoms): 5 s on 16 vCPUs (AMD EPYC).", "r²SCAN relaxation, 2 runs (90 to 91 atoms): 9 to 16 s each on one H100.", "r²SCAN single point, with a search for lower electronic states, in the DFT code, 3 runs (90 to 91 atoms): 23 to 33 s each on one H100.", "PBEsol single point, with a search for lower electronic states, in the DFT code, 3 runs (90 to 91 atoms): 15 to 21 s each on one H100.", "RPBE single point, with a search for lower electronic states, in the DFT code, 3 runs (90 to 91 atoms): 18 to 19 s each on one H100.", "r²SCAN vibrations in the DFT code (90 atoms): 19 s on one H100.", "search for forms and paths on a learned potential, 2 runs (91 atoms): 181 to 335 s each on 16 vCPUs (AMD EPYC).", "r²SCAN single points on proposed structures in the DFT code, 2 runs (91 atoms): 8 to 13 s each on one H100.", "r²SCAN climbing-image elastic band in the DFT code, 2 runs (91 atoms): 25 to 64 s each on one H100.", "r²SCAN vibrations, for some of the atoms, in the DFT code, 6 runs (91 atoms): 54 to 95 s each on one H100."]}